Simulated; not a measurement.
{"formula": "GaTeBr", "space_group": "Cmc2_1", "property": "Bader charges", "method": {"name": "r²SCAN+rVV10, with Bader's analysis of the density", "program": "our DFT code", "known_error": "In our tests on over 100 crystals, our DFT code's and VASP's mean charges of an element differed by 0.01 e in the median, and by about 0.3 e at most, in perchlorates, where our DFT code's match a calculation with all the electrons."}, "notes": ["A Bader charge is not an oxidation state: in a salt it's usually smaller, and in an alloy it also counts how the atoms share the space.", "Our own script averages the atoms' charges, and gives any maximum of the density on a bond between two like atoms of a non-metal or metalloid to those atoms.", "The values leave out spin–orbit coupling.", "The remaining notes are on the crystal's structure and ground state.", "The gap in r²SCAN+rVV10 is typically 20 to 30% too narrow, by our tests.", "With spin–orbit coupling a gap in r²SCAN+rVV10 is usually too narrow, so it needn't be nearer the real one than the gap without."], "structure": {"cell": {"a": 4.091, "b": 15.188, "c": 5.965}, "sites": [["Ga", "4a", 0, 0.1909, 0], ["Te", "4a", 0, 0.3391, 0.2284], ["Br", "4a", 0, 0.0721, 0.2481]], "relaxed_in": "r²SCAN+rVV10", "starting_structure": "a calculated one from the Open Quantum Materials Database"}, "values": {"mean_charges_e": {"Ga": 0.86, "Te": -0.33, "Br": -0.53}, "mean_basin_volumes_Å3": {"Ga": 16.6, "Te": 38.6, "Br": 37.4}}, "ground_state": {"method": "r²SCAN+rVV10", "program": "our DFT code", "energy_above_hull_meV_per_atom": 0, "magnetic_order": "none"}, "run_times": {"this_property": ["Our DFT code, r²SCAN+rVV10 single point with Bader charges (6 atoms, 200 k-points): 18 s on 4 vCPUs (AMD EPYC)."]}}